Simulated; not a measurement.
{"material": "amorphous Dy₀.₈Mg₀.₂O₁.₄ on InP", "family": "amorphous insulators on silicon, germanium and other cubic channels", "design": {"channel": "InP", "host": "Dy", "guest": "Mg", "share": 0.2, "nitrogen": 0}, "what": "one cell of amorphous Dy₀.₈Mg₀.₂O₁.₄", "formula": "Dy32Mg8O56", "method": "Quenched from the melt with the learned potential PET-MAD, which also gave the vibrations, and relaxed with its cell in r²SCAN (our DFT code). The gap with vibrations is from one snapshot, so its difference from the gap at rest is noisy. A gap is at Γ. It passes over one filled level for every 20 anions, and up to as many empty ones that are spread over fewer than ten atoms. The optical permittivity is from r²SCAN in VASP.", "check_against_measurements": {"summary": "This method failed its check, against internal photoemission from one group on 12 channels and photoemission from seven groups on silicon. Between channels, a change in the insulator's conduction edge over the channel's valence edge was 0.68 eV off (root mean square), where 0.5 was allowed and predicting no change gives 0.70. A change of insulator was 0.69 eV off for electrons, against 0.64, and 0.87 for holes, against 0.92. Without silica, both were about twice as far off as predicting no change. Against internal photoemission, the conduction edges of insulators other than silica lay 0.5 eV too low on silicon, on average, and 0.5 eV too high on germanium. Barriers for holes were 0.7 eV too high on average, and Al₂O₃'s and HfO₂'s on silicon 0.9 to 2.3 eV too high. Nine of the alloy channels weren't compared, SiGe among them. The channel's gap, which the barrier for electrons subtracts, is unchecked, as are the density, the permittivity and the bonds.", "properties": {}}, "known_limit": "Where our DFT code holds a lanthanide's 4f shell in the core, it uses pslibrary's PAW files with an added f projector. That projector was set by agreement with VASP, so a repeat in VASP isn't wholly independent.", "caveats": ["The learned potential treated Dy as Y. DFT has Dy with its 4f shell in the core, so the edges leave out any 4f levels.", "By our own rule, a cell is partly crystallised if its cations' strongest Bragg peak is over half a perfect crystal's. Glassy ones have 0.15 to 0.4 of it, and some lie between.", "The hybrid's gaps of these glasses can miss those of real films by about 2 eV either way. Silica's is 9.9 eV against a measured 8.9 (Afanas'ev and Stesmans, 2000)."], "quench_ps": 13.8, "partly_crystallised": false, "density_g_cm3": 7.594, "optical_permittivity_zz": 3.773, "gap_ev": {"r2scan": 3.711, "hse06": 4.687, "dielectric_dependent_pbe0": 5.553, "dielectric_dependent_pbe0_with_vibrations": 5.288}, "cations": {"Dy": {"anions_around": 6.219, "median_bond_angstrom": 2.288}, "Mg": {"anions_around": 4.625, "median_bond_angstrom": 2.023}}, "largest_force_left_ev_angstrom": 0.029, "structure_from_learned_potential": {"lattice_angstrom": [[11.235, 0.0, 0.0], [0.0, 11.235, 0.0], [0.0, 0.0, 11.235]], "sites_fractional": [["Dy", 0.824, 0.2737, 0.6521], ["O", 0.9233, 0.7492, 0.1375], ["O", 0.9307, 0.057, 0.706], ["Mg", 0.8673, 0.0083, 0.5418], ["Dy", 0.7628, 0.769, 0.0063], ["Dy", 0.2411, 0.4054, 0.6975], ["Dy", 0.37, 0.6534, 0.5131], ["Dy", 0.3333, 0.9526, 0.5939], ["O", 0.3536, 0.7768, 0.6755], ["O", 0.9675, 0.8876, 0.464], ["O", 0.7229, 0.8431, 0.6781], ["Dy", 0.5361, 0.7959, 0.7623], ["O", 0.735, 0.9545, 0.444], ["Mg", 0.6291, 0.5207, 0.0232], ["O", 0.9383, 0.0173, 0.2578], ["Dy", 0.9504, 0.4933, 0.8277], ["Dy", 0.832, 0.8522, 0.304], ["O", 0.3751, 0.5287, 0.6619], ["Dy", 0.4335, 0.6955, 0.0592], ["Mg", 0.8493, 0.7311, 0.7331], ["O", 0.7166, 0.7153, 0.3835], ["O", 0.195, 0.8548, 0.2276], ["Mg", 0.1586, 0.4955, 0.0178], ["O", 0.1615, 0.511, 0.8468], ["Mg", 0.3107, 0.9976, 0.8825], ["Dy", 0.8889, 0.028, 0.0676], ["O", 0.2137, 0.3067, 0.5221], ["O", 0.496, 0.6429, 0.8785], ["Dy", 0.3894, 0.8788, 0.2933], ["Dy", 0.7507, 0.9977, 0.7989], ["Dy", 0.1597, 0.1781, 0.0819], ["O", 0.6783, 0.4008, 0.6303], ["Mg", 0.5971, 0.6437, 0.2773], ["O", 0.1579, 0.5828, 0.6041], ["Dy", 0.1035, 0.9744, 0.3508], ["Dy", 0.5725, 0.021, 0.0782], ["O", 0.8849, 0.6107, 0.6061], ["Dy", 0.0527, 0.9445, 0.8167], ["O", 0.2484, 0.5405, 0.3853], ["O", 0.0238, 0.6344, 0.354], ["Dy", 0.5422, 0.4887, 0.7495], ["O", 0.3322, 0.1325, 0.9912], ["O", 0.1701, 0.1461, 0.2656], ["O", 0.4744, 0.4838, 0.099], ["O", 0.7368, 0.1017, 0.9603], ["Dy", 0.7617, 0.2905, 0.9956], ["Dy", 0.2165, 0.684, 0.7702], ["O", 0.8522, 0.3316, 0.8318], ["O", 0.7112, 0.2145, 0.3457], ["O", 0.8088, 0.6302, 0.8694], ["O", 0.7305, 0.927, 0.1492], ["O", 0.4679, 0.0574, 0.2883], ["Dy", 0.0347, 0.7215, 0.5332], ["O", 0.4378, 0.1339, 0.5426], ["Dy", 0.504, 0.1712, 0.712], ["Dy", 0.3166, 0.1949, 0.3907], ["O", 0.0247, 0.3551, 0.6583], ["O", 0.4025, 0.3213, 0.7879], ["O", 0.5777, 0.6574, 0.6055], ["O", 0.9892, 0.4959, 0.0246], ["O", 0.6259, 0.8837, 0.9147], ["O", 0.2038, 0.0559, 0.4911], ["O", 0.2237, 0.6315, 0.1135], ["O", 0.6059, 0.3922, 0.9081], ["O", 0.96, 0.3966, 0.3257], ["Dy", 0.0931, 0.1655, 0.6116], ["O", 0.577, 0.2242, 0.089], ["Dy", 0.9008, 0.2133, 0.3046], ["Dy", 0.6037, 0.3443, 0.2518], ["Dy", 0.9142, 0.5371, 0.1934], ["O", 0.0366, 0.7706, 0.7299], ["Dy", 0.1099, 0.8034, 0.0689], ["O", 0.4168, 0.3259, 0.3016], ["O", 0.2462, 0.3612, 0.0804], ["O", 0.4862, 0.8822, 0.4783], ["Dy", 0.7161, 0.5544, 0.5126], ["O", 0.4503, 0.9928, 0.7649], ["O", 0.8836, 0.8947, 0.906], ["Dy", 0.086, 0.4546, 0.4633], ["O", 0.6859, 0.1288, 0.6563], ["O", 0.4373, 0.8795, 0.1032], ["O", 0.4234, 0.6828, 0.2792], ["Mg", 0.6481, 0.8161, 0.5146], ["O", 0.2021, 0.0482, 0.741], ["O", 0.9356, 0.167, 0.4945], ["Dy", 0.333, 0.4764, 0.2272], ["O", 0.6101, 0.4978, 0.3638], ["O", 0.2195, 0.8318, 0.9046], ["Dy", 0.5957, 0.0791, 0.4307], ["O", 0.2346, 0.7994, 0.4518], ["O", 0.9304, 0.2145, 0.1011], ["Mg", 0.1882, 0.6894, 0.3066], ["O", 0.7468, 0.4387, 0.1332], ["O", 0.0796, 0.0033, 0.0116], ["Dy", 0.4304, 0.3098, 0.9924], ["O", 0.6281, 0.6728, 0.1081]]}, "structure_after_r2scan": {"lattice_angstrom": [[10.734, 0.072, 0.196], [0.072, 11.319, -0.258], [0.196, -0.258, 11.331]], "sites_fractional": [["Dy", 0.8284, 0.2642, 0.6623], ["O", 0.9208, 0.7554, 0.1166], ["O", 0.9353, 0.0618, 0.7158], ["Mg", 0.8551, 0.9967, 0.5618], ["Dy", 0.7567, 0.7724, 0.0], ["Dy", 0.2556, 0.4068, 0.6966], ["Dy", 0.3752, 0.6228, 0.499], ["Dy", 0.3398, 0.9394, 0.5856], ["O", 0.3654, 0.7621, 0.6546], ["O", 0.9756, 0.8914, 0.479], ["O", 0.7444, 0.8536, 0.6687], ["Dy", 0.5426, 0.7897, 0.7542], ["O", 0.7417, 0.9414, 0.4405], ["Mg", 0.6299, 0.5147, 0.0391], ["O", 0.932, 0.0184, 0.2631], ["Dy", 0.9446, 0.4862, 0.8325], ["Dy", 0.8477, 0.8394, 0.3003], ["O", 0.4103, 0.4997, 0.635], ["Dy", 0.4203, 0.6944, 0.0512], ["Mg", 0.855, 0.7188, 0.7085], ["O", 0.7272, 0.6921, 0.3626], ["O", 0.1923, 0.867, 0.2273], ["Mg", 0.147, 0.4966, 0.0135], ["O", 0.1587, 0.5155, 0.8455], ["Mg", 0.3206, 0.9942, 0.882], ["Dy", 0.8819, 0.0282, 0.0773], ["O", 0.2122, 0.3074, 0.529], ["O", 0.4606, 0.6479, 0.8598], ["Dy", 0.3895, 0.8758, 0.2941], ["Dy", 0.7455, 0.9996, 0.8093], ["Dy", 0.1587, 0.178, 0.0941], ["O", 0.7007, 0.4037, 0.6274], ["Mg", 0.5851, 0.6345, 0.2696], ["O", 0.184, 0.5787, 0.6059], ["Dy", 0.0967, 0.9828, 0.3595], ["Dy", 0.5553, 0.0308, 0.0864], ["O", 0.9113, 0.5965, 0.5767], ["Dy", 0.0559, 0.9437, 0.8161], ["O", 0.2084, 0.5485, 0.3791], ["O", 0.0039, 0.6891, 0.3273], ["Dy", 0.5623, 0.4898, 0.7532], ["O", 0.3591, 0.1251, 0.9953], ["O", 0.1482, 0.1647, 0.2818], ["O", 0.4596, 0.4917, 0.0936], ["O", 0.7343, 0.1075, 0.9731], ["Dy", 0.7739, 0.2938, 0.0139], ["Dy", 0.2323, 0.6829, 0.7722], ["O", 0.8581, 0.3187, 0.8435], ["O", 0.71, 0.2183, 0.3532], ["O", 0.798, 0.6318, 0.8472], ["O", 0.7207, 0.9266, 0.1517], ["O", 0.4658, 0.06, 0.2841], ["Dy", 0.0614, 0.7281, 0.5192], ["O", 0.4423, 0.1324, 0.5391], ["Dy", 0.4969, 0.1616, 0.7109], ["Dy", 0.3156, 0.1954, 0.3936], ["O", 0.0238, 0.3596, 0.67], ["O", 0.4093, 0.3232, 0.7945], ["O", 0.6168, 0.6566, 0.6098], ["O", 0.9668, 0.4897, 0.029], ["O", 0.6183, 0.8834, 0.9123], ["O", 0.2123, 0.0548, 0.4928], ["O", 0.2102, 0.6364, 0.1064], ["O", 0.6177, 0.3966, 0.9145], ["O", 0.9208, 0.422, 0.3581], ["Dy", 0.1002, 0.1616, 0.6219], ["O", 0.5804, 0.2401, 0.1016], ["Dy", 0.9111, 0.2201, 0.3189], ["Dy", 0.5947, 0.3443, 0.2683], ["Dy", 0.905, 0.5539, 0.2073], ["O", 0.0461, 0.7714, 0.72], ["Dy", 0.1112, 0.8146, 0.0667], ["O", 0.3955, 0.3233, 0.286], ["O", 0.2332, 0.3608, 0.0746], ["O", 0.4985, 0.8811, 0.4644], ["Dy", 0.7297, 0.5364, 0.4927], ["O", 0.4603, 0.9801, 0.7518], ["O", 0.8834, 0.9025, 0.912], ["Dy", 0.0638, 0.454, 0.4962], ["O", 0.6886, 0.1215, 0.6595], ["O", 0.4307, 0.877, 0.1054], ["O", 0.4019, 0.6792, 0.2695], ["Mg", 0.6606, 0.8041, 0.5078], ["O", 0.2134, 0.0492, 0.743], ["O", 0.9411, 0.1619, 0.5026], ["Dy", 0.3135, 0.4759, 0.2245], ["O", 0.5533, 0.5106, 0.3833], ["O", 0.2283, 0.8352, 0.9008], ["Dy", 0.6025, 0.0689, 0.4229], ["O", 0.2413, 0.8019, 0.4455], ["O", 0.9385, 0.2165, 0.1169], ["Mg", 0.1888, 0.6992, 0.29], ["O", 0.7326, 0.4496, 0.1614], ["O", 0.0856, 0.0101, 0.0121], ["Dy", 0.4355, 0.3139, 0.9934], ["O", 0.6205, 0.6734, 0.1019]]}, "run_times": ["r²SCAN and HSE06 on the channel's crystal in our DFT code (8 atoms): 28 s on 16 vCPUs (AMD EPYC).", "melt, quench and vibrations of the glass with PET-MAD, 6 runs (96 atoms): 2,315 to 2,962 s each on 4 vCPUs (AMD EPYC).", "r²SCAN relaxation of the glass in our DFT code, 6 runs (96 atoms): 80 to 726 s each on 16 vCPUs (AMD EPYC, Intel Xeon).", "levels of the glass in our DFT code, once with HSE06 and twice with dielectric-dependent PBE0, 6 runs (96 atoms): 178 to 301 s each on 16 vCPUs (AMD EPYC, Intel Xeon).", "melt and quench of the insulator on the channel with PET-MAD, 10 runs (244 atoms): 719 to 1,445 s each on 16 vCPUs (AMD EPYC, Intel Xeon).", "r²SCAN relaxation of the stack in our DFT code, 10 runs (244 atoms): 234 to 783 s each on 16 vCPUs (AMD EPYC, Intel Xeon)."]}